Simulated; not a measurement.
{"formula": "Rb4PbO4", "space_group": "P-1", "property": "dielectric response", "method": {"name": "r²SCAN perturbation theory, at 0 K", "program": "dft", "known_error": "In our tests of r²SCAN on salts of Pb or Bi, without spin–orbit coupling, the static permittivity was typically 17% from the measured one and up to 68% (12 crystals), and no electronic permittivity under 10 was compared with a measurement."}, "notes": ["The indices and the reflectance, at normal incidence, hold well below the gap and above the vibrations, and the polarisability is by Clausius and Mossotti's relation. A single permittivity is a mean over directions, and the single index and the reflectance follow from the mean electronic permittivity. The principal indices are listed lowest first, and the birefringence is their spread.", "Tensors have x along a and y in the plane of a and b, and a Born tensor is that of the atom at its site's listed position, with a row for each direction of the field. An element's sites are numbered in the structure's order.", "The listed frequencies are harmonic, at Γ and transverse, with each degenerate set given once. Stability away from Γ wasn't calculated.", "The remaining notes are on the crystal's structure and ground state.", "The gap in r²SCAN is typically 20 to 30% too narrow, by our tests."], "structure": {"cell": {"a": 6.861, "b": 6.887, "c": 10.253, "alpha": 71.52, "beta": 78.94, "gamma": 66.95}, "sites": [["Rb", "2i", 0.2168, 0.4636, 0.1191], ["Rb", "2i", 0.2407, 0.2627, 0.5303], ["Rb", "2i", 0.2513, 0.9164, 0.3333], ["Rb", "2i", 0.2774, 0.0077, 0.9407], ["Pb", "2i", 0.2789, 0.6544, 0.7466], ["O", "2i", 0.0319, 0.8008, 0.8794], ["O", "2i", 0.121, 0.6645, 0.5893], ["O", "2i", 0.4648, 0.3413, 0.8545], ["O", "2i", 0.4707, 0.8457, 0.6899]], "relaxed_in": "r²SCAN", "starting_structure": "a calculated one from the Materials Cloud three-dimensional crystals database, as copied in the data set Massive Atomic Diversity"}, "values": {"static_permittivity": 8.28, "electronic_permittivity": 3.0, "ionic_permittivity": 5.28, "refractive_index": 1.73, "principal_refractive_indices": [1.719, 1.728, 1.751], "birefringence": 0.032, "reflectance_below_the_gap": 0.072, "electronic_polarisability_Å3_per_formula_unit": 20.1, "static_permittivity_tensor": [[8.39, -0.24, -0.35], [-0.24, 8.08, 0.57], [-0.35, 0.57, 8.37]], "electronic_permittivity_tensor": [[3.03, -0.02, 0.04], [-0.02, 2.99, -0.02], [0.04, -0.02, 2.99]], "born_charges_e": [{"site": "Rb1", "mean": 1.17, "tensor": [[1.33, 0.06, 0.11], [0.02, 0.93, -0.11], [0.06, -0.11, 1.24]]}, {"site": "Rb2", "mean": 1.18, "tensor": [[1.13, -0.01, -0.04], [-0.05, 1.26, -0.01], [0.1, 0.09, 1.17]]}, {"site": "Rb3", "mean": 1.19, "tensor": [[1.16, -0.12, -0.01], [-0.08, 1.21, 0], [-0.08, -0.11, 1.21]]}, {"site": "Rb4", "mean": 1.21, "tensor": [[1.09, 0.03, 0.02], [0.1, 1.37, 0.12], [-0.03, 0.11, 1.17]]}, {"site": "Pb", "mean": 2.75, "tensor": [[2.81, 0.02, 0.08], [0, 2.7, -0.06], [0.11, -0.06, 2.74]]}, {"site": "O1", "mean": -1.89, "tensor": [[-1.87, 0.3, 0.17], [0.27, -1.87, -0.37], [0.21, -0.34, -1.93]]}, {"site": "O2", "mean": -1.86, "tensor": [[-1.89, -0.09, -0.41], [-0.17, -1.59, -0.17], [-0.55, -0.16, -2.11]]}, {"site": "O3", "mean": -1.88, "tensor": [[-1.58, 0.18, -0.18], [0.24, -2.3, 0.43], [-0.11, 0.34, -1.74]]}, {"site": "O4", "mean": -1.88, "tensor": [[-2.18, -0.37, 0.27], [-0.34, -1.72, 0.16], [0.29, 0.23, -1.74]]}], "infrared_active_frequencies_cm-1": [49, 61, 64, 70, 73, 79, 88, 93, 96, 102, 107, 122, 149, 153, 173, 196, 210, 230, 248, 278, 488, 493, 512, 559], "permittivity_that_each_adds": [0.26, 0.13, 0.22, 0.1, 0.13, 0.13, 0.19, 0.04, 0.58, 0.38, 0.26, 0.29, 0.01, 0.03, 0.04, 0.66, 0.64, 0.31, 0.31, 0.07, 0.18, 0.16, 0.15, 0.0], "other_optical_frequencies_cm-1": [40, 46, 53, 53, 61, 66, 70, 77, 87, 91, 93, 103, 114, 121, 124, 148, 164, 172, 207, 223, 229, 255, 274, 491, 499, 533, 558], "highest_polar_longitudinal_frequency_cm-1": 565}, "ground_state": {"method": "r²SCAN", "program": "dft", "energy_above_hull_meV_per_atom": 0, "magnetic_order": "none"}, "notes_on_the_results": {"notes": ["Of the 5.28 that the ions add to the mean permittivity, 0.66 comes from the vibration at 196 cm⁻¹ (kinetic energy 89% O), 0.64 from that at 210 cm⁻¹ (91% O) and 0.58 from that at 96 cm⁻¹ (53% Rb and 40% Pb). The lowest vibration that adds 0.1 or more is at 49 cm⁻¹ (93% Rb), and adds 0.26. The polar vibrations' mean frequency, weighted by what each adds and taken over inverse squares, is 104 cm⁻¹.", "The lowest optical vibration's kinetic energy is 82% Rb and 12% O, and the highest one's 100% O.", "The structure's symmetry forbids piezoelectricity."]}, "run_times": {"this_property": ["r²SCAN DFPT Γ-point phonons, permittivity and Born charges with their ground state (18 atoms, 40 k-points, further k-points of its own for the field's response): 83 s on 16 vCPUs (AMD EPYC)."]}}